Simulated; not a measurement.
{"material": "amorphous Si₄O₅N₂", "defect": "Ir in place of Si", "method": "These results are calculated by density functional theory, in the hybrid HSE06 unless a key names another functional. The film is modelled by 6 periodic cells, with no surface, which were chosen from 32 for a low energy, a wide gap and few dangling bonds. First learned NEP potentials quenched them from the melt at about 4 K/ps and a chosen density, with springs against gas molecules, and the learned PET-MAD-S 1.6 annealed those. r²SCAN then aged each by keeping whichever of over 100 local disturbances lowered it, and r²SCAN+rVV10 relaxed it to zero stress. Plain r²SCAN then relaxed its atoms once more. Each site is a random Si atom of a cell. The film only relaxes about the defect, and isn't melted or annealed with it, so an impurity that was there during growth may be bonded otherwise. Our plane-wave PAW DFT code relaxed each charge at fixed volume and spin, first in r²SCAN (500 eV) from distorted starts and from the neighbouring charges' structures, and then in HSE06 (450 eV) from the best of those, at the k-point (¼, ¼, ¼), with Γ too for the band edges. Spin–orbit coupling and zero-point motion are left out. Charged cells have Kumagai and Oba's correction, and vertical levels that of Gake et al., both in our own code, with the film's dielectric constants from perturbation theory in r²SCAN, at Γ in one to three of its cells.", "known_error": "In our tests, mostly on vacancies, H and main-group guests in oxides and nitrides, a site's thermodynamic level in HSE06 moved by 0.05 eV in VASP at the same structures (root mean square), by 0.2 in a cell four times as large, and by 0.2 with 60% more starts, which moved a mean of six sites by 0.1. Most hardly moved, and a few by 1 eV or more. Those starts moved HSE06's vertical levels by 0.4 eV, and formation energies in both HSE06 and r²SCAN by 0.2, apart from two sites in Si₃N₄. Where we compared them, HSE06's gaps of such cells lay from about 1.5 eV under measured ones (SiO₂ and AlN) to about 1 over (Nb₂O₅), so whether a level near an edge is in a real film's gap isn't settled.", "check_against_measurements": "We found no measured level of an identified defect in an amorphous nitride. In HSE06, eleven vertical levels in amorphous oxides were 0.9 eV from measured absorption, photoemission and detrapping energies (root mean square), which misses our bar of 0.6, though an absorption also has the attraction that these leave out. The error in a change was 1.2 eV, against 2.1 for predicting none. HSE06's thermodynamic levels in two silicate glasses failed against redox potentials in melts: under 80% of pairs were in order, and changes were worse than predicting none. A melt compensates each charge and these cells don't, and the errors follow the defect's charge, by about 1 eV for each unit.", "warnings": ["Some of these results are doubtful; see the notes after them."], "definitions": "A level is the Fermi level at which two relaxed charges are equal in energy, whatever barrier lies between them. A vertical level keeps the atoms of its first charge, and has no attraction between electron and hole. Each method's edges are its own highest filled and lowest empty levels of the same cell with nothing added. They can be tail states, and they and the film's own traps can lie on the miscoordinated atoms that a fast quench leaves. U is the level at which a charge gains an electron less that at which it loses one. It is given only at sites where every carrier is on or beside the defect, and the spin on the Ir changes in both steps with no bond between anions made or broken, so its mean needn't be the difference of the mean levels. A carrier counts as spread if under about half of it lies in a sphere of 15 atoms' volume. So small a cell can't hold a shallow, hydrogen-like state. A state with no unpaired electron is spin-restricted. Each method has its own state of each charge, which is the lowest that it found, except that one with a spread carrier has to be 0.7 eV lower to count, and one with a carrier trapped elsewhere 0.5 eV. Charges that weren't tried can be lower, as the film itself can trap further carriers. A bond is any contact within 0.45 Å of the covalent radii's sum that no third atom bridges at over 80°. Formation energies have the Fermi level at the method's own valence edge, and exchange atoms with fcc Ir and Si. They leave out what the glass itself gained, where undoing the defect shows a gain. If the Ir held all the change, its formal valence would be the charge plus 4. An atom's spin or share is that in its Voronoi cell.", "charges_tried": ["+1", "0", "−1", "−2"], "charges_left_out_as_too_large_for_the_cell": ["−3"], "site": "4 of 6", "place_angstrom": [0.3, 2.05, 4.48], "bonds_of_the_Si_that_was_there_in_r2scan": "O at 1.62, O at 1.65, N at 1.73, N at 1.78 Å", "the_host_cells_atoms_by_number_of_bonds_in_r2scan": {"N": {"3": 20}, "O": {"2": 50}, "Si": {"4": 40}}, "structure_before_relaxing_made_from_the_r2scan_host": {"lattice_angstrom": [[11.634, 0.081, 0.13], [0.072, 10.887, 0.218], [0.131, 0.229, 11.407]], "positions_angstrom": {"N1": [5.5, 7.4, 11.11], "N2": [5.78, 10.94, 4.86], "N3": [0.69, 7.97, 0.64], "N4": [2.12, 9.98, 9.23], "N5": [9.8, 7.62, 12.07], "N6": [10.91, 5.09, 2.33], "N7": [3.94, 0.5, 9.6], "N8": [4.57, 8.75, 9.26], "N9": [9.28, 4.69, 0.34], "N10": [4.95, 4.87, 10.03], "N11": [6.13, 4.45, 7.3], "N12": [11.59, 7.49, 3.46], "N13": [0.51, 0.34, 4.69], "N14": [11.84, 6.14, 11.01], "N15": [1.89, 5.86, 1.93], "N16": [-0.2, 3.01, 0.3], "N17": [7.74, 4.02, 9.64], "N18": [2.92, 6.78, 10.64], "N19": [6.68, 0.52, 10.71], "N20": [10.61, 3.16, 5.19], "O21": [3.92, 6.02, 3.93], "O22": [7.98, 4.08, 4.97], "O23": [8.92, 4.46, 7.3], "O24": [6.73, 4.95, 0.52], "O25": [9.63, 2.28, 8.35], "O26": [8.79, 9.92, 0.2], "O27": [10.57, 6.12, 5.68], "O28": [1.85, 9.17, 4.85], "O29": [2.54, 2.8, 7.56], "O30": [9.46, 2.97, 2.76], "O31": [3.2, 11.35, 3.69], "O32": [6.92, 0.56, 2.13], "O33": [2.06, 4.56, 9.42], "O34": [8.93, 7.74, 4.4], "O35": [6.54, 7.03, 8.44], "O36": [5.43, 2.13, 3.46], "O37": [8.08, 1.61, 4.38], "O38": [3.67, 5.8, 7.96], "O39": [4.35, 5.2, 1.32], "O40": [0.36, 2.37, 2.86], "O41": [11.3, 8.68, 9.73], "O42": [5.16, 6.63, 6.15], "O43": [5.59, 2.44, 9.02], "O44": [0.9, 9.08, 7.18], "O45": [1.57, 0.88, 11.17], "O46": [10.46, 4.46, 9.43], "O47": [3.73, 4.32, 5.83], "O48": [0.88, 5.04, 4.41], "O49": [5.04, 1.81, 0.3], "O50": [1.63, 2.74, 5.1], "O51": [3.3, 9.46, 11.58], "O52": [7.85, 8.63, 2.26], "O53": [4.09, 7.69, 2.33], "O54": [0.49, 4.34, 7.08], "O55": [3.92, 1.74, 5.64], "O56": [10.64, 1.11, 10.55], "O57": [4.25, 10.2, 7.05], "O58": [8.82, 10.91, 9.17], "O59": [4.41, 8.71, 4.84], "O60": [7.68, 6.39, 6.2], "O61": [1.29, 9.88, 2.48], "O62": [11.31, 11.01, 8.44], "O63": [7.36, 8.97, 9.81], "O64": [6.49, 8.84, 6.5], "O65": [10.79, 8.93, 5.56], "O66": [0.68, 2.49, 9.22], "O67": [7.64, 2.49, 0.63], "O68": [10.43, 9.51, 2.14], "O69": [8.31, 6.04, 2.57], "O70": [6.32, 7.25, 3.83], "Si71": [7.95, 4.17, 11.35], "Si72": [6.58, 1.28, 0.72], "Si73": [6.5, 7.27, 6.83], "Si74": [11.42, 4.7, 5.72], "Si75": [4.72, 7.48, 3.86], "Si76": [5.26, 1.36, 10.18], "Si77": [3.51, 6.12, 2.35], "Si78": [9.15, 8.89, 1.35], "Si79": [1.83, 10.48, 3.87], "Si80": [2.94, 2.93, 6.01], "Si81": [4.4, 1.12, 4.25], "Si82": [6.09, 8.05, 9.62], "Si83": [3.78, 10.1, 8.61], "Si84": [0.57, 9.61, 8.66], "Si85": [5.26, 9.67, 5.84], "Si86": [7.92, 10.36, 10.37], "Si87": [3.96, 8.17, 10.79], "Si88": [9.54, 5.86, 1.53], "Si89": [7.63, 4.78, 6.4], "Si90": [11.87, 8.76, 2.27], "Si91": [5.44, 5.73, 11.47], "Si92": [0.53, 9.64, 5.71], "Si93": [7.81, 7.39, 3.3], "Si94": [6.11, 3.98, 9.0], "Si95": [10.92, 4.71, 10.96], "Si96": [0.54, 5.82, 3.02], "Si97": [-0.7, 3.27, 1.98], "Si98": [10.08, 0.9, 9.03], "Si99": [10.47, 7.53, 4.8], "Si100": [3.39, 5.48, 9.53], "Si101": [2.67, 10.72, 10.69], "Si102": [0.36, 1.9, 10.71], "Si103": [11.21, 7.77, 11.09], "Si104": [6.72, 1.08, 3.67], "Si105": [1.36, 3.61, 8.29], "Si106": [9.04, 2.97, 4.35], "Si107": [9.17, 3.78, 8.72], "Si108": [1.47, 6.44, 0.34], "Si109": [4.63, 5.24, 6.79], "Ir110": [0.3, 2.05, 4.48]}}, "gap_in_hse06_ev": 5.61, "gap_in_r2scan_ev": 4.63, "levels": [{"charges": "+1/0", "above_valence_edge_in_hse06_ev": 1.1, "below_conduction_edge_in_hse06_ev": 4.5, "above_valence_edge_in_r2scan_ev": 0.46}, {"charges": "0/−1", "above_valence_edge_in_hse06_ev": 2.48, "below_conduction_edge_in_hse06_ev": 3.13, "above_valence_edge_in_r2scan_ev": 1.76}, {"charges": "−1/−2", "above_valence_edge_in_hse06_ev": 3.64, "below_conduction_edge_in_hse06_ev": 1.97, "above_valence_edge_in_r2scan_ev": 3.07}], "vertical_levels": [{"from_charge": "+1", "to_charge": "0", "above_valence_edge_in_hse06_ev": 2.18, "below_conduction_edge_in_hse06_ev": 3.42}, {"from_charge": "0", "to_charge": "+1", "above_valence_edge_in_hse06_ev": 0.03, "below_conduction_edge_in_hse06_ev": 5.58}, {"from_charge": "0", "to_charge": "−1", "above_valence_edge_in_hse06_ev": 3.71, "below_conduction_edge_in_hse06_ev": 1.89}, {"from_charge": "−1", "to_charge": "0", "above_valence_edge_in_hse06_ev": 1.12, "below_conduction_edge_in_hse06_ev": 4.48}, {"from_charge": "−1", "to_charge": "−2", "above_valence_edge_in_hse06_ev": 4.69, "below_conduction_edge_in_hse06_ev": 0.92}, {"from_charge": "−2", "to_charge": "−1", "above_valence_edge_in_hse06_ev": 2.87, "below_conduction_edge_in_hse06_ev": 2.73}], "u_by_charge_in_hse06_ev": {"0": 1.37, "−1": 1.17}, "states_in_hse06": [{"charge": "+1", "unpaired_electrons": 0, "carriers": "on or beside the defect", "lowest_of_the_charges_tried_at_fermi_levels": "below 1.10 eV", "formation_energy_in_r2scan_ev": 7.63, "correction_included_in_hse06_ev": 0.53, "bonds_of_the_added_Ir": "N at 1.81, O at 1.86, O at 1.91, N at 1.91 Å", "other_minima": [{"uncorrected_energy_over_this_in_hse06_ev": 0.42, "unpaired_electrons": 2}], "unpaired_electrons_tried_in_either_method": [0, 2, 4], "starts": {"HSE06": 4, "r²SCAN": 26}, "largest_force_ev_per_angstrom": 0.022, "relaxed_positions_of_atoms_that_moved_over_0.15_angstrom": {"N13": [0.5, 0.04, 4.71], "O27": [10.63, 5.97, 5.64], "O28": [1.89, 8.95, 4.86], "O31": [3.21, 11.15, 3.62], "O40": [0.43, 2.43, 2.72], "O44": [1.01, 8.93, 7.25], "O50": [1.32, 3.09, 5.42], "O54": [0.54, 4.5, 7.22], "O55": [3.48, 1.71, 5.43], "O65": [10.83, 8.69, 5.67], "Si74": [11.65, 4.64, 5.75], "Si79": [1.93, 10.22, 3.84], "Si92": [0.59, 9.31, 5.78], "Si99": [10.46, 7.37, 4.8], "Ir110": [0.26, 1.82, 4.47]}}, {"charge": "0", "unpaired_electrons": 1, "carriers": "on or beside the defect", "lowest_of_the_charges_tried_at_fermi_levels": "above 1.10 eV and below 2.48 eV", "formation_energy_in_r2scan_ev": 8.09, "bonds_of_the_added_Ir": "N at 1.89, O at 1.91, O at 1.94, N at 1.97 Å", "atoms_with_most_spin": [{"atom": "Ir110", "spin": 0.57}, {"atom": "N20", "spin": 0.19, "from_the_added_atom_angstrom": 2.0, "bonds": "Si at 1.77, Si at 1.83, Ir at 1.97 Å"}], "other_minima": [{"uncorrected_energy_over_this_in_hse06_ev": 0.14, "unpaired_electrons": 1}, {"uncorrected_energy_over_this_in_hse06_ev": 0.31, "unpaired_electrons": 3}], "unpaired_electrons_tried_in_either_method": [1, 3, 5], "starts": {"HSE06": 3, "r²SCAN": 28}, "largest_force_ev_per_angstrom": 0.026, "relaxed_positions_of_atoms_that_moved_over_0.15_angstrom": {"N2": [5.74, 11.04, 4.97], "N13": [0.64, -0.08, 4.7], "O27": [10.62, 5.98, 5.63], "O28": [1.96, 8.78, 4.8], "O31": [3.27, 11.05, 3.63], "O44": [1.08, 8.91, 7.24], "O48": [0.99, 5.15, 4.36], "O50": [1.28, 3.11, 5.39], "O54": [0.52, 4.5, 7.21], "O55": [3.46, 1.72, 5.4], "O61": [1.34, 9.7, 2.45], "O65": [10.89, 8.66, 5.7], "Si74": [11.63, 4.62, 5.71], "Si79": [1.96, 10.13, 3.86], "Si80": [2.81, 3.03, 6.01], "Si92": [0.69, 9.25, 5.74], "Si99": [10.48, 7.38, 4.81], "Ir110": [0.18, 1.74, 4.56]}}, {"charge": "−1", "unpaired_electrons": 2, "carriers": "on or beside the defect", "lowest_of_the_charges_tried_at_fermi_levels": "above 2.48 eV and below 3.64 eV", "formation_energy_in_r2scan_ev": 9.85, "correction_included_in_hse06_ev": 0.2, "bonds_of_the_added_Ir": "N at 1.75, O at 1.95, O at 1.97, N at 2.29, Si at 2.36 Å", "atoms_with_most_spin": [{"atom": "Ir110", "spin": 1.07}, {"atom": "N13", "spin": 0.5, "from_the_added_atom_angstrom": 1.7, "bonds": "Si at 1.75, Ir at 1.75 Å"}, {"atom": "O40", "spin": 0.14, "from_the_added_atom_angstrom": 2.0, "bonds": "Si at 1.60, Ir at 1.97 Å"}, {"atom": "O50", "spin": 0.14, "from_the_added_atom_angstrom": 2.0, "bonds": "Si at 1.59, Ir at 1.95 Å"}], "other_minima": [{"uncorrected_energy_over_this_in_hse06_ev": 0.7, "unpaired_electrons": 4}], "unpaired_electrons_tried_in_either_method": [0, 2, 4], "starts": {"HSE06": 4, "r²SCAN": 32}, "largest_force_ev_per_angstrom": 0.016, "relaxed_positions_of_atoms_that_moved_over_0.15_angstrom": {"N13": [-0.22, 0.3, 5.54], "N20": [10.5, 3.29, 5.14], "O28": [1.75, 9.53, 5.03], "O31": [3.34, 11.28, 3.63], "O40": [0.35, 2.38, 2.66], "O44": [0.82, 8.86, 7.32], "O50": [1.72, 2.83, 4.95], "O65": [10.75, 8.78, 5.64], "Si79": [1.82, 10.71, 3.87], "Si92": [0.4, 9.54, 5.93], "Ir110": [0.33, 1.54, 4.45]}}, {"charge": "−2", "unpaired_electrons": 1, "carriers": "on or beside the defect", "lowest_of_the_charges_tried_at_fermi_levels": "above 3.64 eV", "formation_energy_in_r2scan_ev": 12.93, "correction_included_in_hse06_ev": 1.14, "bonds_of_the_added_Ir": "N at 1.75, O at 2.09, O at 2.12, N at 2.18, Si at 2.34 Å", "atoms_with_most_spin": [{"atom": "Ir110", "spin": 0.48}, {"atom": "N13", "spin": 0.36, "from_the_added_atom_angstrom": 1.8, "bonds": "Si at 1.72, Ir at 1.75 Å"}], "other_minima": [{"uncorrected_energy_over_this_in_hse06_ev": 0.33, "unpaired_electrons": 3}], "unpaired_electrons_tried_in_either_method": [1, 3], "starts": {"HSE06": 2, "r²SCAN": 22}, "largest_force_ev_per_angstrom": 0.028, "relaxed_positions_of_atoms_that_moved_over_0.15_angstrom": {"N13": [-0.41, 0.07, 5.49], "O27": [10.63, 5.82, 5.55], "O28": [1.71, 9.42, 4.96], "O31": [3.27, 11.21, 3.56], "O34": [8.98, 7.58, 4.39], "O40": [0.49, 2.49, 2.78], "O44": [0.93, 8.87, 7.34], "O48": [1.02, 5.1, 4.33], "O50": [1.4, 3.01, 5.22], "O55": [3.66, 1.73, 5.48], "O65": [10.82, 8.47, 5.8], "Si74": [11.65, 4.4, 5.59], "Si79": [1.71, 10.69, 3.87], "Si92": [0.39, 9.41, 5.91], "Si99": [10.51, 7.25, 4.82], "Ir110": [0.19, 1.42, 4.54]}}], "notes_on_the_results": {"warnings": ["HSE06 often shares a hole between two O in silica, as at five of our six sites of Al there, where spin resonance finds it on one."]}}